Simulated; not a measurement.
{"formula": "NaO2", "space_group": "Pnnm", "property": "magnetic ordering temperature, exchange couplings and magnons", "method": {"name": "r²SCAN linear response, with a classical Monte Carlo", "program": "The DFT code and UppASD 6.0.2", "known_error": "Our tests had too few crystals with such spins to give its error."}, "notes": ["The spins are turned slightly, with all the electrons free to relax, and the energy is mapped on E = −Σ J e·e over pairs of unit vectors, so a positive J favours parallel spins.", "The response is on a k-mesh of 180 points, with 132 empty bands and a smearing of 0.05 eV.", "The Curie–Weiss temperature is much rougher than an ordering temperature, and can have the wrong sign where couplings compete.", "With the same couplings, quantum spins S would have mean-field and Curie–Weiss temperatures (S + 1)/S times as large as these classical ones.", "The remaining notes are on the crystal's structure and ground state.", "Where the moments lie on non-metals, the gap in r²SCAN can be far narrower than a hybrid functional's.", "r²SCAN can choose the wrong magnetic order, or give one to a crystal that really has none."], "caution": "Some of these results are doubtful; see the notes after them.", "values": {"neel_temperature_K": null}, "structure": {"cell": {"a": 4.344, "b": 5.534, "c": 3.285}, "sites": [["Na", "2a", 0, 0, 0], ["O", "4g", 0.1119, 0.4177, 0]], "relaxed_in": "r²SCAN", "starting_structure": "a measured one from the Crystallography Open Database"}, "ground_state": {"method": "r²SCAN", "program": "dft", "energy_above_hull_meV_per_atom": 0, "magnetic_order": "antiferromagnetic"}, "notes_on_the_results": {"notes": ["None of the figures below is given as a value, since its spins lie on molecules or small clusters, whose atoms turn together, and the model takes each atom for a spin of its own.", "In this calculation it is an insulator. Its spins are O 0.48 μB, with what they induce around them.", "The chief couplings in meV, each with the first atom's number of such neighbours and how their spins lie: O–O +206.0 (1 at 1.33 Å, parallel), −1.4 (2 at 3.29 Å, opposed), +0.7 (4 at 3.29 Å, half opposed), −0.14 (2 at 3.43 Å, parallel), −0.10 (2 at 3.43 Å, opposed), −0.40 (1 at 3.49 Å, opposed), −5.0 (2 at 3.55 Å, opposed).", "All of one atom's couplings add up to: O +219 meV. In such a sum each counts as positive where it favours this order. The model fades them out between 7 and 14 Å, and each sum is of the faded ones, though the chief couplings are given whole. In the model, parallel spins lie 11 meV per spin above this order, with the structure held.", "In the model this order is stable against every small turn, so no spiral, canting or other order lies lower.", "In a classical Monte Carlo (UppASD) it is disordered even at a twenty-fifth of the 847 K of mean field, so no ordering temperature or magnons are given. Its couplings of over a twentieth of the strongest join the spins only into small groups. The Curie–Weiss temperature is +759 K."]}, "run_times": {"this_property": ["r²SCAN single point (12 atoms, 96 k-points, spin-polarised, light settings): 10 s on 4 vCPUs (AMD EPYC).", "r²SCAN single point with exchange couplings (12 atoms, 180 k-points, spin-polarised): 5.9 min on 16 vCPUs (AMD EPYC).", "UppASD, classical Heisenberg Monte Carlo temperature scan with the model's ground state and spin waves (8 spins and 2,268 couplings per cell, supercells of some thousands of spins): 10 s on 16 vCPUs (AMD EPYC).", "Together these used 98 vCPU-minutes."]}}